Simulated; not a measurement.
{"formula": "HfNbMoIr", "space_group": "F-43m", "property": "orbital make-up of the electronic states", "method": {"name": "r²SCAN, with Löwdin's projections of the states", "program": "our DFT code", "known_error": "In our tests on 61 crystals, our DFT code and VASP agreed within 0.05 eV on a centre and 1 point on a share nine times in ten, but another choice of orbitals often changes a share by 10 to 60% of itself, and typically moves a centre by 0.1 eV, or by 0.3 for an early metal's d and 0.7 for a metal's p."}, "notes": ["Our DFT code projects the states on free atoms' orbitals, made orthogonal by Löwdin's method, and our own script averages over energy, so counts and shares are approximate.", "A shell's centre is the mean energy of the middle 80% of its filled states, over all its element's atoms, and its marks are the means around their 10% and 90% points. Its count includes its share of the bonds, so a formally empty shell has one too.", "Energies are from the Fermi level, and states are counted down to −12 eV, or −17 for Hf 5d, Nb 4d and Mo 4d. A shell may have gaps between its marks, so its centre is a mean and needn't be a level. Weight in a distant band can pull a mark far out, and the centre too.", "Densities of states are of both spins, and are converged to about 5%, except beside narrow peaks and in dips. Those at the Fermi level are averaged over about 0.1 eV, so beside a steep edge they take in its tail.", "The rest of the states lies in shells that aren't named, such as most elements' outer s, or in no orbital, as between the atoms. Most metals' empty p shells aren't projected on, so their neighbours' counts and shares take in part of that weight.", "These states are calculated without spin–orbit coupling, which would split Hf 5d and Ir 5d."], "values": {"filled_shells": {"Hf 5d": {"electrons_per_atom": 2.9, "centre_eV": -3.06, "lower_mark_eV": -5.2, "upper_mark_eV": -1.2}, "Nb 4d": {"electrons_per_atom": 4.1, "centre_eV": -3.04, "lower_mark_eV": -5.2, "upper_mark_eV": -1.2}, "Mo 4d": {"electrons_per_atom": 5.5, "centre_eV": -2.2, "lower_mark_eV": -4.8, "upper_mark_eV": -1.0}, "Ir 5d": {"electrons_per_atom": 7.8, "centre_eV": -3.96, "lower_mark_eV": -5.0, "upper_mark_eV": -1.9}}, "states_at_the_fermi_level_per_eV_per_atom": 0.26, "mean_states_per_eV_per_atom_in_ranges_from_the_fermi_level": {"−1.5 to 0 eV": 0.63, "−0.3 to 0 eV": 0.15, "0 to 0.3 eV": 0.52, "0 to 1.5 eV": 0.9}, "shares_at_the_fermi_level_percent": {"Nb 4d": 26, "Mo 4d": 23, "Hf 5d": 15, "Ir 5d": 14, "the rest": 22}, "states_at_the_fermi_level_per_eV_per_atom_of_its_element": {"Hf 5d": 0.16, "Nb 4d": 0.27, "Mo 4d": 0.24, "Ir 5d": 0.14}}, "structure": {"cell": {"a": 6.46}, "sites": [["Hf", "4a", 0, 0, 0], ["Nb", "4b", 0.5, 0.5, 0.5], ["Mo", "4c", 0.25, 0.25, 0.25], ["Ir", "4d", 0.75, 0.75, 0.75]], "relaxed_in": "r²SCAN", "starting_structure": "a calculated one from the Alexandria database"}, "ground_state": {"method": "r²SCAN", "program": "our DFT code", "energy_above_hull_meV_per_atom": 42, "magnetic_order": "none"}, "notes_on_the_results": {"notes": ["Within 1.5 eV of the Fermi level the density of states, per eV and atom and averaged over about 0.1 eV, is highest (1.32) at the lower end of that range. Within 1.5 eV of the Fermi level it is lowest (0.13) at −0.20 eV."]}, "run_times": {"this_property": ["Our DFT code, r²SCAN single point with density of states (4 atoms, 10×10×10 k-mesh, 18×18×18 k-mesh for the density of states): 27 s on 4 vCPUs (AMD EPYC)."]}}